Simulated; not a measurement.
{"formula": "PuSnCl5", "space_group": "P2_1/m", "property": "one free layer's structure and bands, and the energy to peel it off the crystal", "method": {"name": "r²SCAN+rVV10, with HSE06 for the gap that is marked so", "program": "dft", "known_error": "Layers with moments or a Hubbard U are all but untested against measurement, and in our tests of r²SCAN+rVV10 on others its exfoliation energies lay within the wide scatter of measurements for three crystals and 35% under the one measurement for a fourth, the gaps of 11 monolayers were on average a fifth narrower than tunnelling spectra give on a substrate (which itself narrows them), and the ionisation energies of three dichalcogenides were within 0.15 eV of the usual values on a substrate, so that with the narrow gaps their affinities came out 0.4 to 0.6 eV too large, while wide-gap BN's ionisation energy was 1.5 eV too small. Those tests were all without HSE06."}, "notes": ["Here k is in the reciprocal vectors of the layer's cell.", "The f electrons may fill other orbitals in each run in HSE06 or with spin–orbit coupling, which isn't checked, so those gaps are less sure.", "The layer's other figures leave out spin–orbit coupling.", "The free layer keeps the order of spins that it has within the crystal, and no other was tried.", "The layer was relaxed with about 14 Å of vacuum between its images, keeping its symmetry, and wasn't tested for distortions or unstable vibrations. Its cell is converged to about 0.3% by its stress, with any steps made between relaxations in fixed cells.", "The space group and the ground state are the bulk crystal's, as are the sizes of the errors in the later notes, though their warnings about the method hold for the layer too.", "The remaining notes are on the crystal's structure and ground state.", "A partly filled 5f shell has several states in r²SCAN, and a calculation can end in one that is up to 0.1 eV per atom above the lowest, with another gap and another ranking of the magnetic orders.", "r²SCAN puts the filled 5f levels of plutonium too high and the empty ones too low, so the real gap may be much wider than r²SCAN's, as it was by 1.5 to 2 eV in our tests of three dioxides.", "With spin–orbit coupling a gap in r²SCAN+rVV10 is usually too narrow, so it needn't be nearer the real one than the gap without.", "r²SCAN+rVV10 can choose the wrong magnetic order, or give one to a crystal that really has none."], "caution": "Some of these results are doubtful; see the notes after them.", "structure": {"free_layer": {"layer_group_in_its_standard_setting": "p2_1/m11", "cell": {"a": 4.231, "b": 14.655, "gamma": 90.0}, "columns": ["element", "x", "y", "height_Å", "moment_within_its_sphere_μB"], "atoms": [["Pu", 0.25, 0.867, -0.516, 4.68], ["Pu", 0.75, 0.133, 0.516, 4.68], ["Sn", 0.25, 0.3741, -0.367, 0.0], ["Sn", 0.75, 0.6259, 0.367, 0.0], ["Cl", 0.75, 0.871, -2.235, -0.02], ["Cl", 0.75, 0.2391, -1.68, -0.01], ["Cl", 0.25, 0.6863, -1.438, -0.01], ["Cl", 0.75, 0.487, -1.404, 0.0], ["Cl", 0.25, 0.0591, -1.055, -0.02], ["Cl", 0.75, 0.9409, 1.055, -0.02], ["Cl", 0.25, 0.513, 1.404, 0.0], ["Cl", 0.75, 0.3137, 1.438, -0.01], ["Cl", 0.25, 0.7609, 1.68, -0.01], ["Cl", 0.25, 0.129, 2.235, -0.02]], "relaxed_in": "r²SCAN+rVV10"}, "bulk_crystal": {"cell": {"a": 7.194, "b": 4.28, "c": 12.416, "beta": 88.66}, "sites": [["Pu", "2e", 0.0647, 0.25, 0.1567], ["Sn", "2e", 0.5704, 0.25, 0.6454], ["Cl", "2e", 0.1502, 0.25, 0.7785], ["Cl", "2e", 0.143, 0.25, 0.3734], ["Cl", "2e", 0.4396, 0.25, 0.1675], ["Cl", "2e", 0.6519, 0.25, 0.4303], ["Cl", "2e", 0.8186, 0.25, 0.9791]], "relaxed_in": "r²SCAN+rVV10", "starting_structure": "a calculated one from the Alexandria database"}}, "values": {"exfoliation_energy_meV_per_Å2": 13.5, "exfoliation_energy_meV_per_atom": 60, "layer_band_gap_eV": 0.88, "layer_gap_is_direct": null, "layer_least_direct_gap_within_one_spin_eV": 0.88, "layer_least_direct_gap_at": "a point near k = (0.46, 0.5)", "layer_band_gap_hse06_eV": 3.26, "layer_band_gap_with_spin_orbit_eV": 0.74, "layer_ionisation_energy_eV": 6.27, "layer_electron_affinity_eV": 5.39, "layer_magnetic_order": "ferromagnetic", "layer_net_moment_μB_per_formula_unit": 5.0, "layer_thickness_between_outermost_nuclei_Å": 4.47, "layer_strain_when_freed_percent": {"least": -1.2, "greatest": 1.1}, "layer_spacing_in_the_crystal_Å": 6.16, "shortest_contact_between_layers_Å": 3.41}, "ground_state": {"method": "r²SCAN+rVV10", "program": "dft", "energy_above_hull_meV_per_atom": 76, "magnetic_order": "ferromagnetic", "kind_of_order_is_decided_in_this_method": false}, "notes_on_the_results": {"notes": ["The layer's gap comes out indirect, with its valence top at S and its conduction bottom at a point near k = (0.46, 0.06), but by under 0.1 eV, too little for the method to settle.", "In HSE06, by the DFT code, at the same positions and without spin–orbit coupling, the layer's gap is 3.26 eV. The crystal's gap in HSE06 is 3.22 eV.", "In the DFT code's r²SCAN+rVV10, the layer's gap is 0.74 eV with spin–orbit coupling and 0.88 eV without. The run with the coupling was started with the spins along the layer's normal.", "The layer keeps about the crystal's gap, which suggests that its f electrons fill the same orbitals. If they don't, the exfoliation energy may be far off.", "The shortest contact between the crystal's layers is Sn–Cl, which may be partly a chemical bond, unlike those in the van der Waals crystals of our tests.", "The remaining notes are on the crystal's structure and ground state.", "The ground state's moments on plutonium are the spins alone, without the orbital moments that spin–orbit coupling brings. The real moments on plutonium, and their order, may be quite different, or they may vanish.", "The magnetic order is undecided, since the lowest states are too close to rank with confidence."]}, "run_times": {"this_property": ["r²SCAN+rVV10 single point, 18 runs (14 atoms, spin-polarised): from 76 s to 3.7 min (both of those: 144 k-points) on 16 vCPUs (Intel Xeon), summing to 34 min.", "r²SCAN+rVV10 relaxation in a fixed cell, 4 runs (14 atoms, 24 k-points, spin-polarised, cell with vacuum): from 84 s (4 steps) to 6.5 min (8 steps) on 16 vCPUs, summing to 16 min.", "r²SCAN+rVV10 single point with band energies, 5 runs (14 atoms, spin-polarised, cell with vacuum): from 71 s (18 k-points, bands at 22 k-points) to 4.0 min (24 k-points, bands at 62 k-points) on 16 vCPUs, summing to 13 min.", "HSE06 single point with band energies, 2 runs (14 atoms, 4 k-points, bands at 4 k-points, spin-polarised, cell with vacuum): 4.9 to 15 min each on 32 vCPUs (AMD EPYC).", "HSE06 single point with band energies, 2 runs (14 atoms, 30 k-points, bands at 1 k-point, spin-polarised): 5.2 to 24 min each on 16 vCPUs (Intel Xeon).", "PBEsol+U single point, 4 runs (14 atoms, spin-polarised): from 26 s (6 k-points) to 78 s (4 k-points, cell with vacuum) on 4 vCPUs (Intel Xeon), summing to 2.8 min.", "PBEsol+U search for the lowest filling of the orbitals, 2 runs (14 atoms, spin-polarised, light settings): 2.8 min (6 k-points) and 5.5 min (4 k-points, cell with vacuum) on 4 vCPUs (Intel Xeon).", "r²SCAN+rVV10+SOC single point with band energies, 2 runs (14 atoms, 18 k-points, cell with vacuum): 5.7 min (bands at 22 k-points) and 7.0 min (with a search for the band edges over many further k-points) on 16 vCPUs (AMD EPYC).", "Together these used 39 vCPU-hours."]}}